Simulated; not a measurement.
{"formula": "La2BiO2", "space_group": "I4/mmm", "property": "pair of antisites", "of": {"defect": "Bi and La on each other's sites", "charge": 0}, "method": {"name": "r²SCAN supercell, relaxed in a fixed cell", "program": "dft", "known_error": "It wasn't checked against measurement; in seven tests a larger cell changed it by up to 0.34 eV, and may change it by more where the two atoms aren't neighbours or leave their sites."}, "notes": ["Two nearby atoms of unlike elements, from among Bi and La, were exchanged in a supercell of 50 atoms that repeats every 9.6 Å, and all atoms were relaxed in the fixed cell.", "The values leave out spin–orbit coupling."], "values": {"energy_to_exchange_two_nearby_atoms_eV": 7.67}, "structure": {"cell": {"a": 4.078, "c": 14.244}, "sites": [["La", "4e", 0, 0, 0.3352], ["Bi", "2a", 0, 0, 0], ["O", "4d", 0, 0.5, 0.25]], "relaxed_in": "r²SCAN", "starting_structure": "a calculated one from the Materials Project"}, "ground_state": {"method": "r²SCAN", "program": "dft", "energy_above_hull_meV_per_atom": 0, "magnetic_order": "none"}, "notes_on_the_results": {"notes": ["The cheapest pair that stays exchanged is Bi–La (4.78 Å), whose exchange takes 7.67 eV.", "The mean distance to the atoms that were nearest to each site goes from 3.94 to 3.86 Å with La on Bi's site and from 2.37 to 2.28 Å with Bi on La's site. The distances that shorten by 0.4 Å or more, to under 3.6 Å, are 4 Bi–La from 4.08 to 3.52 Å, 2 La–O from 4.10 to 3.26 Å and 2 La–O from 4.10 to 3.39 Å. Besides, 1 La and 2 Bi move by 0.7 Å.", "A learned potential (PET-OMat) gave DFT its first guess. It finds the crystal itself ready to distort, which may be its own error, so it didn't look for other minima, and one may be lower. Bi–La (3.72 Å) doesn't count, since on relaxing one of the two atoms goes back to its own site."]}, "run_times": {"this_property": ["The learned potential PET-OMat, relaxations of a supercell with an antisite pair, 2 runs (50 atoms, 1 defect position): 29 to 98 s each on 16 vCPUs (Intel Xeon).", "r²SCAN relaxation in a fixed cell, 3 runs (50 atoms, 18 k-points): from 7.5 min (6 steps) to 33 min (36 steps) on 16 vCPUs, summing to 49 min.", "r²SCAN single point, 2 runs (5 atoms): 9 s (180 k-points) and 51 s (1,280 k-points) on 4 vCPUs (Intel Xeon).", "r²SCAN single point, 2 runs (50 atoms, 128 k-points): 2.8 to 3.9 min each on 16 vCPUs (AMD EPYC).", "Together these used 16 vCPU-hours.", "Its runs, timed or not, include those on the perfect crystal."]}}